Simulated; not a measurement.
{"material": "SrVO₃ on ZnO(10-10)", "family": "contacts to zinc oxide and gallium oxide", "design": {"semiconductor": "ZnO", "face": "(10-10)", "contact": "SrVO3"}, "name": "SrVO₃ on ZnO(10-10)", "semiconductor": "ZnO", "semiconductor_face": "(10-10)", "contact": "SrVO3", "contact_structure": "relaxed from COD 1512117", "contact_space_group": "Pm-3m", "spin": "none, so any magnetic order is left out", "terminating_element": null, "segregated_element": null, "method": "Periodic cells of alternating semiconductor and contact, each with two interfaces and its own orientation of the contact, which takes the strain. The learned potential PET-MAD chose each cell's endings and arrangement. Our DFT code then relaxed all but the semiconductor's middle in r²SCAN (PAW, 480 eV). A barrier joins r²SCAN's Fermi level to the bulk's HSE06 band edges through the electrostatic potential in that middle, with spin–orbit coupling in the valence edge. It and the interface energy are means of the cell's two interfaces. The interface energy is against the bulk semiconductor and the strained contact, whose strain energy is the learned potential's, at the chemical potentials given, which are in the middle of any range that is left free, and against the pure element for any added atoms. That with no reservoir has each cell at the potentials that favour it least, of those that the two crystals allow. A relaxation has settled once its forces are under 0.12 eV/Å and the next step promises under 0.03 eV, or once they are under 0.35 eV/Å and two steps have gained under 0.03 eV.", "check_against_measurements": {"summary": "This method failed its comparison with measurements on such contacts. Against published electron barriers of 28 contacts on ZnO and β-Ga₂O₃, it was 0.57 eV off (root mean square), and 0.28 eV too low on average. The difference between two contacts was 0.75 eV off, which is worse than the 0.25 eV of predicting none, as it makes barriers vary with the metal far more than measured ones do. Compounds and interface energies are unchecked. That comparison came before the search was made to favour stoichiometric faces, and a rerun of most of its cases was still worse than predicting none. The calculated gaps of ZnO and β-Ga₂O₃ are only 2.50 and 4.19 eV, against a measured 3.35 (as quoted in Allen's thesis, University of Canterbury, 2008) and 4.88 (as quoted by Mock et al., Physical Review B 96, 245205, 2017), so hole barriers are probably too low. So these values are this method's, and aren't known to be a real contact's.", "properties": {}}, "notes": ["with one cell, the barrier is that of the arrangement found, and another search could give a different one", "every interface is clean and at 0 K; the search lets the outer 3 to 4 Å of each crystal mix, which for a reactive metal can take up most or all of the contact, as that may be only 11 Å thick", "the search is short and can miss the lowest arrangement, and the barriers have no image lowering or band bending", "the k-mesh is shifted to leave out the zone's centre, so states at a band's very edge aren't sampled; a negative barrier means that the Fermi level lies in the band, and its size is rough", "VASP supplied the band edges' small steps from the k-mesh to the true extrema, and the spin–orbit shift"], "caution": "Some of these results are doubtful; see the notes after them.", "electron_barrier_eV": -0.01, "hole_barrier_eV": 2.51, "hse06_band_gap_eV": 2.5, "interface_energy_J_per_m2": 0.9, "interface_energy_with_no_reservoir_J_per_m2": 3.03, "values_are": "means over the cells", "cells_without_a_result": 0, "barrier_standard_error_eV": 0.27, "barrier_standard_error_is": "from the 0.27 eV by which such a contact's cells usually scatter", "chemical_potentials_against_the_elements_eV": {"Zn": -1.64, "O": -1.64, "Sr": -5.12, "V": -5.12}, "cells": [{"contact_face": "(111)", "contact_strains_percent": [3.6, -3.5], "area_angstrom2": 50.8, "formula": "O82Sr12V10Zn48", "electron_barrier_eV": -0.01, "hole_barrier_eV": 2.51, "interface_energy_J_per_m2": 0.9, "k_mesh": [6, 4, 1], "largest_force_eV_per_angstrom": 0.092, "relaxation_settled": true, "thickest_mixed_layer_angstrom": 0.0, "contact_atoms": 56, "contact_atoms_over_3.6_angstrom_from_the_semiconductors": 38, "structure_from_the_learned_potential": {"lattice_angstrom": [[0.0, 5.226, 0.0], [-9.716, 0.0, 0.0], [-3.966, 2.62, 36.173]], "species": ["O", "Sr", "O", "O", "Sr", "O", "O", "O", "V", "V", "O", "O", "O", "Sr", "O", "O", "Sr", "Zn", "Zn", "O", "O", "O", "O", "Zn", "Zn", "Zn", "O", "O", "Zn", "Zn", "O", "O", "O", "Zn", "Zn", "O", "O", "O", "Zn", "Zn", "Zn", "Zn", "O", "Zn", "O", "Zn", "O", "Zn", "O", "Zn", "O", "Zn", "O", "Zn", "O", "Zn", "O", "Zn", "O", "Zn", "O", "Zn", "O", "Zn", "O", "Zn", "O", "Zn", "O", "Zn", "O", "Zn", "O", "Zn", "O", "Zn", "O", "Zn", "O", "Zn", "O", "Zn", "O", "Zn", "O", "Zn", "O", "Zn", "O", "Zn", "Zn", "Zn", "O", "O", "O", "Zn", "Zn", "O", "O", "O", "Zn", "Zn", "O", "O", "Zn", "Zn", "Zn", "O", "O", "O", "O", "Zn", "Zn", "Sr", "O", "O", "Sr", "O", "O", "O", "V", "V", "O", "O", "O", "Sr", "O", "O", "Sr", "O", "V", "V", "O", "O", "O", "O", "O", "O", "Sr", "Sr", "V", "V", "O", "O", "O", "O", "O", "O", "Sr", "Sr", "V", "V"], "cartesian_positions_angstrom": [[-3.7, 2.882, -14.97], [-6.16, 1.617, -14.78], [-8.415, 0.189, -14.874], [-3.528, 0.351, -14.756], [-1.47, 4.252, -14.689], [-5.897, 4.29, -14.743], [-0.917, 1.657, -14.615], [-8.155, 2.812, -13.89], [-8.182, 4.462, -13.421], [-3.185, 1.55, -13.319], [-2.455, 2.997, -12.809], [-9.656, 4.609, -12.623], [-4.762, 1.636, -12.716], [-4.698, 4.164, -12.443], [-7.078, 5.096, -12.265], [-2.408, 0.45, -12.23], [-0.206, 2.054, -12.059], [-1.699, 5.004, -10.357], [-8.021, 4.955, -10.323], [-8.172, 3.034, -10.326], [-1.528, 3.11, -10.177], [-4.856, 3.312, -10.142], [-9.708, 0.536, -9.589], [-4.875, 5.108, -9.514], [-6.526, 2.556, -9.418], [-3.194, 2.567, -9.379], [-3.156, 0.591, -9.278], [-6.591, 0.584, -9.269], [-9.672, 2.528, -9.174], [-0.004, 5.226, -7.591], [-6.488, 3.205, -7.501], [-3.236, 3.212, -7.471], [-9.703, 3.256, -7.404], [-3.173, 5.176, -7.354], [-6.55, 5.169, -7.344], [-4.863, 0.597, -6.556], [-1.557, 0.634, -6.55], [-8.165, 0.629, -6.544], [-4.865, 2.59, -6.553], [-1.626, 2.612, -6.512], [-8.077, 2.604, -6.503], [-4.858, -0.007, -4.65], [-4.86, 3.238, -4.692], [-1.608, 0.007, -4.658], [-1.622, 3.256, -4.664], [-8.109, 0.006, -4.653], [-8.091, 3.255, -4.662], [-6.478, 2.62, -3.74], [-6.478, 0.64, -3.74], [-3.239, 2.62, -3.74], [-3.239, 0.64, -3.74], [0.0, 2.62, -3.74], [0.0, 0.64, -3.74], [-3.239, 0.008, -1.87], [-3.239, 3.253, -1.87], [0.0, 0.008, -1.87], [0.0, 3.253, -1.87], [-6.478, 0.008, -1.87], [-6.478, 3.253, -1.87], [-4.858, 2.62, -0.935], [-4.858, 0.64, -0.935], [-1.619, 2.62, -0.935], [-1.619, 0.64, -0.935], [-8.097, 2.62, -0.935], [-8.097, 0.64, -0.935], [-1.619, 0.008, 0.935], [-1.619, 3.253, 0.935], [-8.097, 0.008, 0.935], [-8.097, 3.253, 0.935], [-4.858, 0.008, 0.935], [-4.858, 3.253, 0.935], [-3.239, 2.62, 1.87], [-3.239, 0.64, 1.87], [0.0, 2.62, 1.87], [0.0, 0.64, 1.87], [-6.478, 2.62, 1.87], [-6.478, 0.64, 1.87], [0.0, 0.008, 3.74], [0.0, 3.253, 3.74], [-6.478, 0.008, 3.74], [-6.478, 3.253, 3.74], [-3.239, 0.008, 3.74], [-3.239, 3.253, 3.74], [-1.62, 2.608, 4.65], [-1.618, 0.627, 4.69], [-8.085, 2.62, 4.654], [-8.102, 0.644, 4.66], [-4.87, 2.622, 4.659], [-4.855, 0.645, 4.663], [-8.117, 5.222, 6.502], [-4.853, 5.229, 6.511], [-1.613, 5.207, 6.552], [-8.028, 3.246, 6.544], [-4.922, 3.25, 6.551], [-1.615, 3.214, 6.556], [-9.644, 2.563, 7.344], [-3.305, 2.57, 7.354], [-6.491, 0.65, 7.403], [-3.242, 0.604, 7.469], [-9.706, 0.598, 7.498], [-6.474, 2.619, 7.594], [-6.524, 5.15, 9.175], [-9.603, 3.209, 9.267], [-3.324, 3.214, 9.278], [-3.284, 5.19, 9.376], [-9.668, 5.181, 9.414], [-1.603, 2.51, 9.516], [-6.486, 3.159, 9.591], [-1.623, 0.712, 10.139], [-4.95, 0.507, 10.174], [-8.024, 0.434, 10.326], [-8.175, 2.355, 10.326], [-4.777, 2.4, 10.36], [-6.271, 4.678, 12.06], [-4.064, 3.065, 12.231], [-9.11, 2.502, 12.26], [-1.773, 1.557, 12.446], [-1.711, 4.252, 12.714], [-6.533, 2.008, 12.624], [-4.017, 0.388, 12.807], [-3.288, 4.168, 13.317], [-8.01, 1.863, 13.418], [-8.044, 0.209, 13.866], [-5.564, 4.282, 14.61], [-0.576, 1.688, 14.738], [-5.0, 1.647, 14.688], [-2.946, 2.976, 14.76], [-7.774, 2.81, 14.874], [-0.312, 4.24, 14.782], [-2.77, 0.282, 14.969], [-1.957, 1.614, 15.84], [-6.72, 4.213, 15.912], [-8.426, 4.361, 16.875], [-3.586, 1.673, 17.06], [-1.135, 0.411, 17.012], [-5.98, 2.99, 16.948], [-1.193, 3.022, 16.993], [-6.017, 0.37, 16.881], [-8.489, 1.694, 17.022], [-3.535, 4.268, 16.968], [-0.36, 4.313, 18.087], [-5.214, 1.656, 18.088], [-6.843, 1.672, 19.114], [-2.005, 4.357, 19.293], [-9.235, 3.023, 19.18], [-4.408, 0.374, 19.296], [-9.297, 0.412, 19.158], [-4.452, 2.996, 19.222], [-6.895, 4.264, 19.212], [-1.943, 1.692, 19.155], [-8.478, 1.612, 20.333], [-3.712, 4.216, 20.268]]}, "structure_relaxed_in_r2scan": {"lattice_angstrom": [[0.0, 5.226, 0.0], [-9.716, 0.0, 0.0], [-3.95, 2.616, 36.157]], "species": ["O", "Sr", "O", "O", "Sr", "O", "O", "O", "V", "V", "O", "O", "O", "Sr", "O", "O", "Sr", "Zn", "Zn", "O", "O", "O", "O", "Zn", "Zn", "Zn", "O", "O", "Zn", "Zn", "O", "O", "O", "Zn", "Zn", "O", "O", "O", "Zn", "Zn", "Zn", "Zn", "O", "Zn", "O", "Zn", "O", "Zn", "O", "Zn", "O", "Zn", "O", "Zn", "O", "Zn", "O", "Zn", "O", "Zn", "O", "Zn", "O", "Zn", "O", "Zn", "O", "Zn", "O", "Zn", "O", "Zn", "O", "Zn", "O", "Zn", "O", "Zn", "O", "Zn", "O", "Zn", "O", "Zn", "O", "Zn", "O", "Zn", "O", "Zn", "Zn", "Zn", "O", "O", "O", "Zn", "Zn", "O", "O", "O", "Zn", "Zn", "O", "O", "Zn", "Zn", "Zn", "O", "O", "O", "O", "Zn", "Zn", "Sr", "O", "O", "Sr", "O", "O", "O", "V", "V", "O", "O", "O", "Sr", "O", "O", "Sr", "O", "V", "V", "O", "O", "O", "O", "O", "O", "Sr", "Sr", "V", "V", "O", "O", "O", "O", "O", "O", "Sr", "Sr", "V", "V"], "cartesian_positions_angstrom": [[-3.722, 2.892, -14.927], [-6.154, 1.628, -14.782], [-8.436, 0.202, -14.851], [-3.551, 0.353, -14.722], [-1.485, 4.264, -14.685], [-5.938, 4.29, -14.727], [-0.944, 1.653, -14.614], [-8.171, 2.812, -13.892], [-8.172, 4.462, -13.421], [-3.193, 1.567, -13.314], [-2.442, 3.003, -12.794], [-9.648, 4.608, -12.616], [-4.764, 1.65, -12.694], [-4.69, 4.176, -12.507], [-7.078, 5.079, -12.231], [-2.413, 0.459, -12.212], [-0.218, 2.062, -12.103], [-1.698, 5.009, -10.406], [-8.006, 4.965, -10.348], [-8.168, 3.044, -10.312], [-1.519, 3.124, -10.163], [-4.847, 3.324, -10.146], [-9.702, 0.538, -9.592], [-4.868, 5.118, -9.541], [-6.516, 2.563, -9.438], [-3.189, 2.573, -9.396], [-3.152, 0.596, -9.273], [-6.58, 0.592, -9.258], [-9.667, 2.533, -9.184], [-0.003, 5.22, -7.616], [-6.487, 3.209, -7.496], [-3.233, 3.214, -7.465], [-9.7, 3.256, -7.398], [-3.166, 5.18, -7.368], [-6.551, 5.174, -7.354], [-4.859, 0.599, -6.558], [-1.549, 0.631, -6.55], [-8.168, 0.627, -6.544], [-4.863, 2.593, -6.562], [-1.623, 2.61, -6.519], [-8.074, 2.603, -6.51], [-4.858, -0.007, -4.659], [-4.86, 3.238, -4.689], [-1.607, 0.006, -4.666], [-1.622, 3.254, -4.662], [-8.11, 0.004, -4.661], [-8.092, 3.254, -4.66], [-6.478, 2.62, -3.74], [-6.478, 0.64, -3.74], [-3.239, 2.62, -3.74], [-3.239, 0.64, -3.74], [0.0, 2.62, -3.74], [0.0, 0.64, -3.74], [-3.239, 0.008, -1.87], [-3.239, 3.253, -1.87], [0.0, 0.008, -1.87], [0.0, 3.253, -1.87], [-6.478, 0.008, -1.87], [-6.478, 3.253, -1.87], [-4.858, 2.62, -0.935], [-4.858, 0.64, -0.935], [-1.619, 2.62, -0.935], [-1.619, 0.64, -0.935], [-8.097, 2.62, -0.935], [-8.097, 0.64, -0.935], [-1.619, 0.008, 0.935], [-1.619, 3.253, 0.935], [-8.097, 0.008, 0.935], [-8.097, 3.253, 0.935], [-4.858, 0.008, 0.935], [-4.858, 3.253, 0.935], [-3.239, 2.62, 1.87], [-3.239, 0.64, 1.87], [0.0, 2.62, 1.87], [0.0, 0.64, 1.87], [-6.478, 2.62, 1.87], [-6.478, 0.64, 1.87], [0.0, 0.008, 3.74], [0.0, 3.253, 3.74], [-6.478, 0.008, 3.74], [-6.478, 3.253, 3.74], [-3.239, 0.008, 3.74], [-3.239, 3.253, 3.74], [-1.62, 2.607, 4.66], [-1.618, 0.627, 4.688], [-8.084, 2.618, 4.662], [-8.102, 0.642, 4.659], [-4.871, 2.62, 4.667], [-4.856, 0.642, 4.662], [-8.12, 5.22, 6.511], [-4.856, 5.227, 6.52], [-1.616, 5.21, 6.563], [-8.026, 3.244, 6.545], [-4.93, 3.248, 6.551], [-1.62, 3.217, 6.558], [-9.645, 2.567, 7.356], [-3.313, 2.572, 7.37], [-6.495, 0.649, 7.399], [-3.246, 0.607, 7.465], [-9.708, 0.602, 7.495], [-6.476, 2.614, 7.619], [-6.528, 5.154, 9.187], [-9.617, 3.214, 9.259], [-3.329, 3.217, 9.275], [-3.291, 5.194, 9.397], [-9.68, 5.185, 9.439], [-1.612, 2.515, 9.545], [-6.494, 3.159, 9.594], [-1.632, 0.72, 10.148], [-4.96, 0.52, 10.165], [-8.029, 0.441, 10.312], [-8.19, 2.363, 10.351], [-4.781, 2.405, 10.41], [-6.262, 4.683, 12.106], [-4.064, 3.076, 12.216], [-9.115, 2.482, 12.233], [-1.785, 1.567, 12.511], [-1.713, 4.267, 12.7], [-6.545, 2.003, 12.62], [-4.036, 0.395, 12.801], [-3.285, 4.184, 13.319], [-8.024, 1.859, 13.421], [-8.037, 0.206, 13.873], [-5.545, 4.276, 14.62], [-0.544, 1.684, 14.732], [-4.995, 1.656, 14.692], [-2.931, 2.972, 14.729], [-7.759, 2.814, 14.859], [-0.323, 4.246, 14.788], [-2.759, 0.285, 14.934], [-1.946, 1.618, 15.859], [-6.729, 4.217, 15.921], [-8.43, 4.354, 16.872], [-3.6, 1.669, 17.05], [-1.145, 0.412, 17.006], [-5.995, 3.006, 16.96], [-1.206, 3.016, 16.981], [-6.018, 0.38, 16.872], [-8.499, 1.698, 17.011], [-3.537, 4.27, 16.94], [-0.359, 4.323, 18.084], [-5.212, 1.658, 18.085], [-6.828, 1.668, 19.117], [-1.996, 4.352, 19.289], [-9.224, 3.016, 19.184], [-4.407, 0.385, 19.299], [-9.284, 0.412, 19.158], [-4.433, 3.01, 19.206], [-6.89, 4.269, 19.229], [-1.931, 1.697, 19.156], [-8.484, 1.616, 20.304], [-3.698, 4.219, 20.251]]}}], "notes_on_the_results": {"notes": ["at electron barriers under 0.37 eV the Fermi level is inside r²SCAN's own conduction band, whose electrons may hold the barrier up", "the search could add or remove atoms at the chemical potentials given, as if from a reservoir, and the interface energy includes what that gained; had the two crystals been their only source, with pure elements left over, the same cells would give 3.03 J/m², or less if those elements reacted in turn"]}, "run_times": ["structure search with the learned potential PET-MAD (152 atoms): 1,064 s on 16 vCPUs (AMD EPYC).", "r²SCAN relaxation in our DFT code (152 atoms): 215 s on 16 vCPUs (Intel Xeon).", "r²SCAN single point in our DFT code (152 atoms): 627 s on 16 vCPUs (Intel Xeon)."]}